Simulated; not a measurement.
{"formula": "ZnGa2Al2", "space_group": "Ibam", "property": "optical response and colour of a metal", "method": {"name": "r²SCAN", "program": "dft", "known_error": "In our tests on 21 metals, its reflectance near 633 nm missed the measured one by 4 percentage points in the median, but by 19 to 28 in copper, TiN and AuAl₂, and in an earlier test by 38 in VN."}, "notes": ["The spectrum is that of independent particles, without local fields or spin–orbit coupling. The free electrons' damping isn't calculated, but taken as 0.1 eV. The transitions between bands are smeared by 0.1 eV, and their lifetimes, which would smooth peaks and dips, are left out.", "A reflectance is a flat surface's at normal incidence, and the colour is that of its mirror reflection in daylight. They and ε are means over polarisations. The film is free-standing and has that mean ε, and the sunlight is AM1.5G. The sphere is far smaller than the wavelength, and a value for a range is a mean over photon energy.", "The lowest plasmon is taken as the first energy at which ε₁ rises through zero with an ε₂ under 2, or under 5 if that zero is sharp. The strongest peak of energy loss can lie far higher. Over 8 eV ε₁ often grazes zero, so the plasmon can be many eV wide, and another zero could have counted. Its energy hasn't been tested against measurement."], "caution": "The crystal's structure or ground state is in some doubt; see the notes after the results.", "structure": {"cell": {"a": 8.462, "b": 8.736, "c": 4.798}, "sites": [["Zn", "4a", 0, 0, 0.25], ["Ga", "8j", 0.0789, 0.306, 0], ["Al", "8j", 0.2188, 0.5828, 0]], "relaxed_in": "r²SCAN", "starting_structure": "a calculated one from the Alexandria database"}, "values": {"unscreened_plasma_energy_of_free_electrons_eV": 6.74, "least_unscreened_plasma_energy_over_polarisations_eV": 6.14, "polarisation_of_plasmon_and_onset": "along c", "lowest_plasmon_eV": 14.03, "interband_onset_eV": null, "reflectance_percent": {"450 nm": 83, "550 nm": 81, "633 nm": 80, "650 nm": 80}, "permittivity_at_633_nm": {"ε1": -33, "ε2": 38}, "interband_ε2": {"0.5 eV": 121, "0.75 eV": 105, "1 eV": 94, "1.25 eV": 81, "1.5 eV": 51, "2 eV": 36, "3 eV": 12, "5 eV": 2.5}, "plasmonic_quality_−ε1/ε2_at_633_nm": 0.86, "colour_CIELAB": {"L*": 92, "a*": 0, "b*": -1, "C*": 1}, "sunlight_absorbed_by_an_opaque_piece_percent": 19, "daylight_through_a_10_nm_film_percent": 9, "width_of_hyperbolic_range_eV": 0.0, "absorption_of_a_small_sphere_in_water_um2_per_um3": {"400 to 700 nm": 5.1, "700 to 1350 nm": 1.6}, "mean_interband_ε2_from_800_to_2500_nm": 90}, "ground_state": {"method": "r²SCAN", "program": "dft", "energy_above_hull_meV_per_atom": 90, "magnetic_order": "none"}, "notes_on_the_results": {"notes": ["The free electrons' plasma energy is 6.74 eV (6.1 along a, 6.6 along b and 7.4 along c). The plasmon is given for light polarised along c, where the crystal conducts best. With the transitions between bands, the lowest plasmon lies at 14.03 eV, where that polarisation's ε₁ rises through zero and ε₂, with the free electrons' part, is 0.17.", "For light polarised along c, the ε₂ of the transitions between bands is already over 1 at 0.3 eV, the lowest energy that is looked at, so no onset is given. A clear window, in which it stays under 1 just above the plasmon, is looked for only where the plasmon lies under 5 eV.", "At 633 nm, depending on the polarisation, it reflects 77% along a, 77% along b and 86% along c, a contrast of 9 points.", "The absorption of a small sphere of it in water has no strong, clear peak between 0.5 and 5 eV, but rises to 53 μm² per μm³ by 5 eV. The sphere's plasmon needs ε₁ near −3.5 and a small ε₂.", "From 0.92 eV to 1.08 eV, ε₁ is negative for one polarisation and positive for another. But to count as hyperbolic it has to be larger in size than ε₂ in both, and no such range is 0.05 eV wide. Within that stretch it comes nearest at 1.00 eV, where ε is 4.7 + 92i along a, −40 + 85i along b and −87 + 119i along c.", "The remaining notes are on the crystal's structure and ground state.", "The crystal's relaxation moved far from the starting structure."]}, "run_times": {"this_property": ["r²SCAN single point with independent-particle optics (10 atoms, 375 k-points, 100 bands, k·p interpolation between the k-points): 74 s on 4 vCPUs (AMD EPYC)."]}}